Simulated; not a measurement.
{"formula": "Ge2SeS", "space_group": "R3m", "property": "refractive index and optical absorption", "method": {"name": "r²SCAN+rVV10 by independent particles, moved to HSE06's gap, without excitons, local fields, phonons or spin–orbit coupling", "program": "dft", "known_error": "In our tests on 54 crystals with direct gaps over 1.2 eV, it missed the refractive index measured below the gap by 3% on average, while Abbe numbers were about a quarter too high, and absorption near the edge was often only half the measured."}, "notes": ["Local fields would lower the index and the absorption most for light polarised perpendicular to its layers. In our tests on four layered semiconductors, that index less the one within the layers was 0.2 to 0.6 too high, so a large birefringence may be half the real one, and a small one many times too small or of the wrong sign."], "caution": "Some of these results are doubtful; see the notes after them.", "values": {"refractive_index_at_long_wavelengths": 2.96, "electronic_permittivity": 8.79, "refractive_index_at_589_nm": 3.42, "refractive_index_at_589_nm_by_polarisation": {"across c": 3.43, "along c": 3.41}, "birefringence_at_long_wavelengths": 0.139, "birefringence_at_589_nm": 0.023, "abbe_number": null, "onset_of_direct_absorption_at_1_per_μm_eV": 1.79, "onset_above_band_gap_eV": 1.1, "onset_of_direct_absorption_at_10_per_μm_eV": 2.42, "direct_absorption_at_589_nm_per_μm": 1.6, "efficiency_of_an_ideal_solar_cell_0.5_μm_thick_by_direct_absorption_percent": 6.8}, "structure": {"cell": {"a": 3.591, "c": 26.787}, "sites": [["Ge", "3a", 0, 0, 0], ["Ge", "3a", 0, 0, 0.164], ["Se", "3a", 0, 0, 0.5513], ["S", "3a", 0, 0, 0.3819]], "relaxed_in": "r²SCAN+rVV10", "starting_structure": "a calculated one from the Alexandria database"}, "ground_state": {"method": "r²SCAN+rVV10", "program": "dft", "energy_above_hull_meV_per_atom": 96, "magnetic_order": "none"}, "notes_on_the_results": {"notes": ["Every transition is moved up by 0.29 eV, which makes the least direct gap 1.66 eV, as in HSE06. The band gap in HSE06 is 0.69 eV, and without phonons nothing is absorbed between the two.", "The transition across r²SCAN+rVV10's least direct gap, at Γ, is allowed: its Kane energy 2|p|²/m is 1.84 eV, as a mean over polarisations (0.00 across c and 5.5 along c).", "Some polarisation reaches 1 per μm at 1.68 eV, and at 2.29 eV all of them do, a spread of 0.61 eV. By axis, it is first reached at 2.29 eV across c and 1.68 eV along c.", "Up to 9 eV, the mean ε₂, smoothed, has peaks of 15 at 4.0 eV and 15 at 5.1 eV.", "Light of 589 nm lies above the direct gap, so the index there is the real part of a complex one, which we haven't tested and which can change fast with the wavelength. The mean index rises by 0.3289 from 656 to 486 nm, for an Abbe number of 7.4, which doesn't count, since the crystal absorbs at or near those wavelengths.", "Sunlight (AM1.5G) offers 60.8 mA/cm² above the band gap of 0.69 eV, of which a film 500 nm thick on a mirror, with no reflection at its front, absorbs 19.0 by direct transitions. With only the radiative loss of a perfect absorber with that gap, a film's efficiency would be 6.8%. With so indirect a gap a real film also absorbs with a phonon's help, as silicon does, and could be far more efficient.", "The onsets share the error of HSE06's gap. In our tests on 27 semiconductors to which it gave under 1 eV, HSE06 missed the measured gap by 0.2 eV on average.", "The remaining notes are on the crystal's structure and ground state.", "Another structure of this formula, one from the Materials Project in space group Pmc2_1, lies 65 meV per atom below the crystal.", "In r²SCAN+rVV10, a gap as narrow as this crystal's is often half the real one, or less."]}, "run_times": {"this_property": ["HSE06 single point with band energies (4 atoms, 169 k-points, bands at 4 k-points): 23 s on 16 vCPUs (AMD EPYC).", "r²SCAN+rVV10 single point with independent-particle optics, 2 runs (4 atoms, 432 k-points): 16 s (1 k-point for the optics, 7 empty bands) and 1.9 min (19 empty bands) on 4 vCPUs (AMD EPYC).", "Together these used 15 vCPU-minutes."]}}